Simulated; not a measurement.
{"formula": "YZnInSe3", "space_group": "Cmcm", "property": "band gap", "method": {"name": "HSE06, without phonons or spin–orbit coupling, but for the values that name the coupling", "program": "dft", "known_error": "In our tests on 150 semiconductors to which it gave 1 to 4 eV, HSE06 missed the measured gap by 0.3 eV on average, and was up to about 1 eV too narrow in ionic ones."}, "notes": ["HSE06's band edges were sought on its k-mesh, at points where the ground state's bands lie at or near their edges, and where its own levels pointed to a narrower gap. So a place that symmetry doesn't fix is usually taken from those bands, and is only rough.", "Coordinates of k are in the reciprocal axes of the conventional cell."], "values": {"band_gap_eV": 2.18, "gap_type": "indirect, but nearly direct", "valence_top_at": "near k = (0, 0.83, 0)", "conduction_bottom_at": "zone-boundary point k = (0.5, 0.5, 0.5)", "least_direct_gap_eV": 2.19, "least_direct_gap_at": "zone-boundary point k = (0, 1, 0)", "band_gap_with_spin_orbit_eV": 2.16}, "structure": {"cell": {"a": 4.067, "b": 14.257, "c": 10.819}, "sites": [["Y", "4a", 0, 0, 0], ["Zn", "4c", 0, 0.4617, 0.25], ["In", "4c", 0, 0.7504, 0.25], ["Se", "4c", 0, 0.0675, 0.25], ["Se", "8f", 0, 0.3673, 0.0628]], "relaxed_in": "r²SCAN+rVV10", "starting_structure": "a calculated one from the Open Quantum Materials Database"}, "ground_state": {"method": "r²SCAN+rVV10", "program": "dft", "energy_above_hull_meV_per_atom": 60, "band_gap_eV": 1.83, "magnetic_order": "none"}, "notes_on_the_results": {"notes": ["The gap with spin–orbit coupling is HSE06's, less the 0.02 eV that the coupling takes from the gap in r²SCAN on this structure."]}, "run_times": {"this_property": ["HSE06 single point with band energies (12 atoms, 48 k-points, bands at 2 k-points): 53 s on 16 vCPUs (AMD EPYC).", "r²SCAN single point, 2 runs (12 atoms): 10 s (48 k-points) and 18 s (144 k-points) on 4 vCPUs (AMD EPYC).", "r²SCAN single point with band energies, 3 runs (12 atoms, 48 k-points): from 9 s (bands at 8 k-points) to 21 s (bands at 52 k-points) on 4 vCPUs (AMD EPYC), summing to 43 s.", "r²SCAN+SOC single point with band energies (12 atoms, 48 k-points, with a search for the band edges over many further k-points): 25 s on 16 vCPUs (AMD EPYC).", "Together these used 26 vCPU-minutes.", "Of these, the runs added for a study of the band edges with spin–orbit coupling (methods run: r²SCAN, r²SCAN+SOC) used 11 vCPU-minutes.", "A calculation may also rest on runs that weren't added for it."]}}